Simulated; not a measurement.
{"formula": "BiB2O4(OH)", "space_group": "P3_1", "property": "relaxed structure and formation energy", "method": {"name": "r²SCAN", "program": "dft", "known_error": "On oxides and halides in our tests, it missed measured formation enthalpies by 0.07 eV per atom and volumes by 1% on average. Its competing phases and elements may have used one too. Put on one zero, their energies agreed within 0.13 meV per atom in nine of ten, but about one magnetic run in fifty ended in another state."}, "notes": ["A learned potential took the relaxation's first steps, and DFT finished it. No distortion of lower symmetry was looked for, except any that an order of spins or orbitals brings, so the crystal may be unstable against one.", "The values with spin–orbit coupling rest on a further run, with no atom moved. All the others leave it out. In our tests on four compounds of Pb, formation energies lay 0.12 eV per atom below measured enthalpies on average without the coupling, and 0.03 below with it.", "The hull is built from a list of measured and predicted phases of these elements, in the same method. Most of those were relaxed by a learned potential and then loosely by DFT, which in a few left the potential's cell as it was.", "Without spin–orbit coupling, which lowers free atoms of Tl, Pb, Bi and Po, the cohesive energy is too high.", "A label such as B1 counts that element's sites, in the structure's order.", "Our list of phases has no other structure of this formula, so none was compared.", "With spin–orbit coupling a gap in r²SCAN is usually too narrow, so it needn't be nearer the real one than the gap without."], "values": {"formation_energy_eV_per_atom": -2.005, "energy_above_hull_meV_per_atom": 5, "cohesive_energy_eV_per_atom": 5.47, "band_gap_eV": 4.15, "gap_is_direct": false, "least_direct_gap_eV": 4.46, "density_g_per_cm3": 6.0, "volume_Å3_per_atom": 9.59, "magnetic_order": "none", "formation_energy_with_spin_orbit_eV_per_atom": -1.948, "band_gap_with_spin_orbit_eV": 3.33, "least_direct_gap_with_spin_orbit_eV": 3.48, "dimensions_of_bonding": 3, "is_polar": true, "nearest_neighbours_Å": {"H–O": 0.97, "B–O": 1.46, "Bi–O": 2.2}, "neighbours": {"Bi": "8 O at 2.20 to 2.92 Å [1 more O at 3.24 Å]", "H": "1 O at 0.97 Å, facing 1 O at 1.97 Å (O–H···O 164°)", "B1 and B2": "4 O at 1.46 to 1.49 Å", "O1": "2 B at 1.46 Å (121° apart) and 1 Bi at 2.37 Å", "O2": "2 B at 1.46 and 1.48 Å (121° apart) and 2 Bi at 2.60 and 2.92 Å", "O3": "1 B at 1.49 Å and 2 Bi at 2.20 and 2.22 Å", "O4": "2 B at 1.46 and 1.47 Å (126° apart) and 2 Bi at 2.62 and 2.72 Å", "O5": "1 H at 0.97 Å, 1 B at 1.47 Å and 1 Bi at 2.71 Å (B–O–Bi 163°)"}, "shortest_distances_of_other_pairs_Å": {"Bi–B": 3.03, "Bi–Bi": 3.76}, "lowest_mixture_of_other_formulas": [{"formula": "Bi3B5O12", "space_group": "Pnma", "share_of_atoms": 0.741, "formation_energy_eV_per_atom": -2.15, "structure_is_from": "the Materials Project"}, {"formula": "H3BO3", "space_group": "P3_2", "share_of_atoms": 0.259, "formation_energy_eV_per_atom": -1.61, "structure_is_from": "the Materials Project"}], "energy_above_that_mixture_meV_per_atom": 5}, "measured": ["Measured: band gap 4.28 eV (powder, 295 K, UV-Vis diffuse reflectance)."], "structure": {"cell": {"a": 6.688, "c": 6.681}, "sites": [["Bi", "3a", 0.0505, 0.4328, 0], ["H", "3a", 0.5681, 0.2388, 1.0093], ["B", "3a", 0.1105, 0.103, 0.402], ["B", "3a", 0.3899, 0, 0.2156], ["O", "3a", 0.0125, 0.0677, 0.9293], ["O", "3a", 0.1335, 0.3353, 0.4081], ["O", "3a", 0.144, 0.5765, 0.6929], ["O", "3a", 0.3405, 0.1487, 0.3438], ["O", "3a", 0.5455, 0.3968, 0.7694]], "relaxed_in": "r²SCAN", "before_relaxation": {"source": "a calculated one from the Materials Cloud three-dimensional crystals database, as copied in the data set Massive Atomic Diversity", "space_group": "P3_1", "cell": {"a": 6.675, "c": 6.634}, "sites": [["Bi", "3a", 0.0493, 0.4351, 0], ["H", "3a", 0.5723, 0.2455, 1], ["B", "3a", 0.1115, 0.1034, 0.3999], ["B", "3a", 0.3934, 0.0036, 0.2111], ["O", "3a", 0.0047, 0.0671, 0.9311], ["O", "3a", 0.1291, 0.335, 0.3998], ["O", "3a", 0.1418, 0.5758, 0.6882], ["O", "3a", 0.3429, 0.1526, 0.3402], ["O", "3a", 0.5478, 0.3918, 0.7654]]}}, "notes_on_the_results": {"notes": ["Through its 8 O, Bi shares edges with 2 Bi and 3 B, and corners with 2 Bi and 7 B. Through its 4 O, B1 shares edges with 2 Bi, and corners with 2 Bi and 4 B (B–O–B 121 to 126°). Through its 4 O, B2 shares an edge with 1 Bi, and corners with 5 Bi and 2 B (B–O–B 121 to 126°).", "The formation energy is relative to rhombohedral Bi, H₂ molecules, α-rhombohedral B and O₂ molecules.", "No moments survive from a start with parallel spins.", "The band gap is indirect, from M to L. The least direct gap lies at L.", "Without spin–orbit coupling, a wide gap in r²SCAN of an oxide of Bi is typically within about 10% of the measured edge of absorption."]}, "run_times": {"relaxation_and_ground_state": ["The learned potential PET-MAD, first guess at the structure, which DFT may not use (27 atoms): 18 s on 4 vCPUs (AMD EPYC).", "r²SCAN single point, 2 runs (27 atoms): 9 s (150 k-points) and 11 s (4×4×4 k-mesh, spin-polarised) on 16 vCPUs (AMD EPYC).", "r²SCAN single point (27 atoms, 3×3×3 k-mesh): 9 s on 4 vCPUs (AMD EPYC).", "r²SCAN relaxation (27 atoms, 4×4×4 k-mesh, 5 steps): 11 s on 16 vCPUs (AMD EPYC).", "r²SCAN single point with band energies, 3 runs (27 atoms, 4×4×4 k-mesh): from 7 s (bands at 15 k-points) to 10 s (bands at 30 k-points) on 16 vCPUs (AMD EPYC), summing to 26 s.", "r²SCAN+SOC single point with band energies, 2 runs (27 atoms, 3×3×3 k-mesh): 18 s (bands at 10 k-points) and 23 s (with a search for the band edges over many further k-points) on 16 vCPUs (AMD EPYC).", "Together these used 28 vCPU-minutes."]}}